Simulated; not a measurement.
{"formula": "Mn2AlC", "space_group": "R3m", "property": "magnetocrystalline anisotropy and orbital moments", "method": {"name": "r²SCAN with spin–orbit coupling, in the projected form, by second variation, summed by tetrahedra", "program": "dft", "known_error": "On 20 ferromagnetic metals in our tests, given their measured structures and orders, it had the measured easy direction for 16 and the anisotropy constant within a factor of two for 10, but another order can reverse its sign. r²SCAN has no unique form for spins that can tilt. On 60 random magnets with small cells, in the DFT code but with smearing, older PAW data and coarser k-meshes, the spin–orbit part in its multicollinear form, which we trust less, differed from the projected form's by a median of 21%, and had the other sign for 6. In the projected form, second variation came within 10% of self-consistent runs for 56 of the 58 of those that had both."}, "notes": ["The anisotropy is for 0 K, and includes the dipolar energy. We haven't tested the orbital moments against measurements.", "The remaining notes are on the crystal's structure and ground state.", "r²SCAN can give a metal moments that are too large, or that the real one lacks, and can choose the wrong order."], "caution": "The crystal's structure or ground state is in some doubt; see the notes after the results.", "structure": {"cell": {"a": 2.849, "c": 19.227}, "sites": [["Mn", "3a", 0, 0, 0], ["Mn", "3a", 0, 0, 0.2199], ["Al", "3a", 0, 0, 0.4435], ["C", "3a", 0, 0, 0.6103]], "relaxed_in": "r²SCAN", "starting_structure": "a calculated one from the Alexandria database"}, "values": {"anisotropy_constant_MJ_per_m3": -0.85, "anisotropy_energy_meV_per_magnetic_atom": -0.12, "easy_plane_at_right_angles_to": "c", "direction_is_clear_of_the_k_point_error": true, "orbital_moments_μB": {"spins along c": {"Mn1": 0.015, "Mn2": 0.015}, "spins along a": {"Mn1": 0.021, "Mn2": 0.023}}}, "ground_state": {"method": "r²SCAN", "program": "dft", "energy_above_hull_meV_per_atom": 24, "magnetic_order": "antiferromagnetic"}, "notes_on_the_results": {"notes": ["In the calculated order, spins are parallel out to 3.95 Å, and opposed in all of the Mn1–Mn2 pairs at 4.23 Å and in none at 4.87 Å. An element's sites are numbered as they come in the structure. The real crystal's pattern can be another.", "Spin–orbit coupling is added to the collinear state by second variation. In r²SCAN the spin moments within atomic spheres are Mn1 ±2.35, Mn2 ±2.31, C ±0.26 μB.", "The spins lie in the plane at right angles to c. Along c they cost 0.120 meV per magnetic atom more, so K = −0.85 MJ/m³, to within about 0.01 from the k-points and how they are summed.", "In meV per magnetic atom, the energy along a less that along c is made of −0.002 from spin–orbit coupling in second variation with smearing, −0.004 from removing the smearing and −0.114 from the dipolar fields between the atoms (without a sample's shape). Half the change in each element's spin–orbit energy is Mn −0.002, Al +0.000, C +0.001. That splits what two elements cause together equally between them, and would add up to the first part if second order were exact. The shares leave out what removing the smearing adds, so they are at best a rough guide to which element causes the anisotropy.", "Orbital moments are means over a site's atoms, projected on orthogonalised (Löwdin) atomic orbitals, in second variation, and positive where parallel to the atom's spin.", "The dipolar part is summed over the spin density of the run without spin–orbit coupling. It leaves out each atom's field on itself, taking an atom to be all the points that lie nearest to it. With touching spheres as the atoms, it would be −0.112 meV per magnetic atom, in place of −0.114.", "In its projected form, r²SCAN sees the spin density only along the direction that is being tested, so a tilt of the spins away from that direction has no exchange field.", "The finest k-mesh has 3,872 points. The directions' energies are summed on it by tetrahedra, which have no smearing but converge more slowly with the k-mesh. The density, the spin and orbital moments and the elements' shares have a Gaussian smearing of 0.1 eV. The PAW data and the cutoff, of 528 eV, are the defaults of the DFT code.", "The remaining notes are on the crystal's structure and ground state.", "The crystal lies 24 meV per atom above another structure of this formula, one built by analogy with a form of Cr₂AlC, in space group P6_3/mmc."]}, "run_times": {"this_property": ["r²SCAN single point (8 atoms, 484 k-points, spin-polarised): 16 s on 4 vCPUs (Intel Xeon).", "NumPy and SciPy, dipolar sum over the spin density: 4 s on 4 vCPUs (Intel Xeon).", "r²SCAN single point with force-theorem magnetic anisotropy, continued from the converged state, 2 runs (8 atoms, 484 k-points, spin-polarised): 41 s and 3.0 min (3,872-point k-mesh for the non-self-consistent bands) on 4 vCPUs (Intel Xeon).", "Together these used 16 vCPU-minutes."]}}